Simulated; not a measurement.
{"property": "capture of carriers at a defect's level", "host": "3C-SiC", "formula": "SiC", "space_group": "F-43m", "defect": "an interstitial C", "symbol": "C_i", "level": "(+1/0)", "series": ["Capture at the levels of C_i in 3C-SiC", "Capture at the (+1/0) level of C_i in 3C-SiC, alone and with a neighbouring defect", "Capture at the (+1/0) level of interstitials in 3C-SiC", "Capture at the (+1/0) level of interstitial C, in several hosts"], "method": "Every value is calculated by DFT, and not measured, in our plane-wave PAW DFT code. Each is under its method's name: the screened hybrid HSE06; DD-r²SCAN, which is r²SCAN with a share of 1/ε∞ = 0.153 of unscreened exact exchange; the middle-range hybrid HISS; or plain r²SCAN, whose gap is too narrow. The cell has 216 sites, on r²SCAN's lattice, with a shifted 2×2×2 k-mesh and smooth cutoffs centred on 390 eV (HSE06, DD-r²SCAN, HISS and r²SCAN). Each charge's start came from a search of many sites, shapes and spins in r²SCAN and HSE06. HSE06 relaxed those starts. To find two states that a downhill path joins, one charge's structure is then given the other charge and relaxed. Each method relaxed both states at those spins, and followed each along the line through the minima, with closed shells kept unpolarised. Lower electronic states were searched for at both minima's structures, and not at the other points. The points take a looser SCF tolerance than the default, which moved a test's energy by under 0.2 meV. Where the carrier leaves its orbital on the defect, the difference of the two curves is extended as a straight line. Levels have Kumagai and Oba's correction (Phys. Rev. B 89, 195205), and count from that method's own band edges. The ions beyond the cell are added, as a second vibration that a point charge displaces, to the relaxation energies, Huang–Rhys factors, light, barriers and cross-sections. Cross-sections follow Alkauskas, Yan and Van de Walle (Phys. Rev. B 90, 075202), on each method's anharmonic curves. All take HSE06's electron–phonon coupling with the bands within 26 meV of the edge, uncorrected for the cell's charge, and a point charge's Sommerfeld factor at HSE06's harmonic mean mass. That analysis is by our own code. There is no spin–orbit coupling, dispersion term, vibrational entropy or narrowing of the gap by vibrations.", "lab_check": {"result": "This kind missed most of the marks that were set before it was compared with measurements. Only its levels passed. The figures are HSE06's, mostly for Si, Ge and GaN, and no gate oxide or silicon nitride was checked.", "levels": "Passed in HSE06 and DD-r²SCAN, and missed in the other two. 55 of 57 were found, and missed by 0.13 eV on average (10% of the gap), and by up to 0.67. DD-r²SCAN's missed by 0.13, HISS's by 0.18 and r²SCAN's by 0.28. Differences within a host missed by 0.14 eV, which is 90% of their mean size, though those over 0.2 eV had the right sign in 93% of pairs. The only three in oxides (Ga₂O₃ and ZnO) were all about 0.4 eV too shallow (34 to 71% of their depth). HSE06's gaps of GaN and AlN are 8% too narrow, and the other hybrids' 5 to 16% too wide. Oxides' gaps may be further off.", "relaxation_energies": "Missed. 20 were too large by 0.17 eV on average (53% of the measured mean), as an offset and not a factor, and the other hybrids' were larger still. In GaN about 0.07 eV of that comes from how the measured ones are defined. Changes within a host were good to 28%, and those over 0.1 eV had the right sign in 96% of pairs. Ten phonon energies were 37% too low, largely as they leave out the ions beyond the cell.", "light": "Missed. All 16 energies were too low, by 0.45 eV on average (17%; DD-r²SCAN's missed by 12% and HISS's by 11%) and by up to 1.3 in ZnO, though changes over 0.2 eV within a host all had the right sign. Ten widths in GaN were within 11% on average, but their order was unreliable.", "cross_sections": "Missed badly. 30 of 44 got a value. The 16 that release under three times their relaxation energy were off by a median factor of 10, and by up to 10⁵. The other 14 were off by a median factor of about 6,000, and by up to 10¹⁰ or more, nearly all too low, as were all 7 at attractive centres.", "barriers": "Missed. The cross-sections' own had a value for only 11, which missed by 0.02 eV on average, or as much as their size. Of the 16 classical barriers on the curves, 8 were under 0.1 eV, and the rest were 0.12 to 2.3 eV. So a high barrier or a small cross-section here doesn't show that the real capture is slow."}, "known_error": "A random sample, of 69 levels of 25 defects, was repeated in HSE06 in a cell about twice as large, at one k-point. In gaps over 2 eV the levels moved by 0.3% of the gap on average, the relaxation energies by 1.5% of their mean and the barriers by 5% of theirs. In narrower gaps those were 1.3%, 7% and 27%, the last mostly in a few cases. Cross-sections typically moved under twofold, but at worst by over 10⁵ (in Ge). By the later, fuller set of those repeats, about one in nine distances between the minima, and one in seven Huang–Rhys factors, moved by 10% or more. Searching 26 crossings in all coordinates changed their barriers by about 20% of their mean, and lowered 5 by over 0.1 eV. In a small cell, VASP's HSE06 repeated 172 sums of the two relaxation energies to 0.3% of their mean in the wider gaps, and to 0.5% in the narrower. In one more it ended in another electronic state, and was 55% higher. A barrier that rests on an extended curve is rough. Searching 47 defects again, with three times the random moves, found a state that was over 0.1 eV lower at 5 of their 154 stable charges (3%), all in oxides.", "definitions": "Q is the mass-weighted distance along the straight line from the higher charge's minimum (x = 0) to the lower's (x = 1). A charge's relaxation energy is its energy at the other's structure above its own minimum. Its phonon energy is from the cell's curvature along Q about that minimum, and its Huang–Rhys factor counts the phonons in its relaxation. A barrier on the curves is the least classical energy at which the two states meet, with the carrier at its band's edge. Tunnelling or a crossing off the line can make a real activation energy far lower, and a repulsive centre's field adds to it. Marcus's is (released − λ)²/4λ, for the mean relaxation energy λ, where the two are within twofold. A capture is inverted if it releases more than the final charge's relaxation energy. Light's energies are vertical ones, between the level and that band's edge. They're given where they lie in the gap and both charges keep the carrier on the defect, and don't show that it glows. A width is at half height, for a Gaussian. It takes one vibration along the line for all those in the cell, and so is narrower than they would give wherever soft and stiff ones both take part. A cross-section is for direct capture by many phonons alone, into one final structure, and is the coefficient over √(3kT/m), with the density-of-states mass. It leaves out capture through excited or hydrogen-like states, other vibrations, Auger capture and light, so a real one can be far larger. The carrier is taken to be in its band, though many oxides trap holes by themselves. A host's atom between the sites, with an empty site beside it, has sometimes just swung aside by about 1 Å, with its bonds whole. A small v is a vacancy.", "notes_with_values_in_HSE06_unless_they_name_another_method": ["Some of these results are doubtful; see the notes after them."], "band_gap_eV": {"HSE06": 2.23, "DD-r²SCAN": 2.6, "HISS": 2.75, "r²SCAN": 1.72}, "level_above_valence_band_eV": {"HSE06": 1.74, "DD-r²SCAN": 1.77, "HISS": 1.91, "r²SCAN": 1.31}, "distance_between_the_minima_u½Å": {"HSE06": 1.0, "DD-r²SCAN": 0.98, "HISS": 1.0, "r²SCAN": 0.96}, "longest_move_of_an_atom_Å": {"HSE06": 0.07, "DD-r²SCAN": 0.07, "HISS": 0.07, "r²SCAN": 0.06}, "part_of_each_relaxation_energy_from_ions_beyond_the_cell_eV": 0.08, "states": [{"charge": 1, "net_spin_μB": 1, "structure_in_HSE06": "One C lies 0.65 Å from a 4-fold site of C, with 1 C at 1.31 Å and 2 Si at 1.83 Å. Of the host's other atoms, these have drawn apart: Si–C from 1.89 to 2.60 Å and Si–C from 1.89 to 2.60 Å.", "relaxation_energy_eV": {"HSE06": 0.53, "DD-r²SCAN": 0.55, "HISS": 0.6, "r²SCAN": 0.43}, "phonon_energy_meV": {"HSE06": 62, "DD-r²SCAN": 64, "HISS": 67, "r²SCAN": 61}, "Huang_Rhys_factor": {"HSE06": 7.9, "DD-r²SCAN": 7.9, "HISS": 8.5, "r²SCAN": 6.4}}, {"charge": 0, "net_spin_μB": 2, "structure_in_HSE06": "One C lies 0.69 Å from a 4-fold site of C, with 1 C at 1.37 Å and 2 Si at 1.78 Å. Of the host's other atoms, these have drawn apart: Si–C from 1.89 to 2.60 Å and Si–C from 1.89 to 2.60 Å.", "relaxation_energy_eV": {"HSE06": 0.53, "DD-r²SCAN": 0.56, "HISS": 0.62, "r²SCAN": 0.46}, "phonon_energy_meV": {"HSE06": 62, "DD-r²SCAN": 65, "HISS": 67, "r²SCAN": 61}, "Huang_Rhys_factor": {"HSE06": 7.9, "DD-r²SCAN": 8.0, "HISS": 8.6, "r²SCAN": 6.9}}], "electron_capture": {"reaction": "C_i(+1) + e⁻ → C_i(0)", "centre": "attractive", "energy_released_eV": {"HSE06": 0.49, "DD-r²SCAN": 0.84, "HISS": 0.84, "r²SCAN": 0.41}, "barrier_rests_on_an_extended_curve_in": "DD-r²SCAN", "barrier_on_the_curves_eV": {"HSE06": 0.0, "DD-r²SCAN": 0.04, "HISS": 0.02, "r²SCAN": 0.0}, "Marcus's_barrier_eV": {"HSE06": 0.0, "DD-r²SCAN": 0.04, "HISS": 0.02, "r²SCAN": 0.0}, "emitted_light_eV": {"DD-r²SCAN": 0.28, "HISS": 0.23}, "absorbed_light_that_frees_the_carrier_eV": {"HSE06": 1.02, "DD-r²SCAN": 1.38, "HISS": 1.44, "r²SCAN": 0.84}, "no_cross_section": "No usable electron–phonon coupling was obtained."}, "hole_capture": {"reaction": "C_i(0) + h⁺ → C_i(+1)", "centre": "neutral", "energy_released_eV": {"HSE06": 1.74, "DD-r²SCAN": 1.77, "HISS": 1.91, "r²SCAN": 1.31}, "barrier_rests_on_an_extended_curve_in": "HSE06, DD-r²SCAN, HISS and r²SCAN", "Marcus's_barrier_eV": {"HSE06": 0.68, "DD-r²SCAN": 0.67, "HISS": 0.7, "r²SCAN": 0.42}, "emitted_light_eV": {"HSE06": 1.2, "DD-r²SCAN": 1.22, "HISS": 1.31, "r²SCAN": 0.88}, "its_width_at_0_K_eV": {"HSE06": 0.45, "DD-r²SCAN": 0.46, "HISS": 0.49}, "absorbed_light_that_frees_the_carrier_eV": {"DD-r²SCAN": 2.32, "HISS": 2.53}, "doubts_on_the_cross_section": "In HSE06 the capture releases over three times its relaxation energy, where one vibration gives far too little, and other routes usually take over.", "direct_multiphonon_cross_section_at_300_K_cm²": {"HSE06": 2.6e-20, "DD-r²SCAN": 2.3e-20, "HISS": 2.3e-20, "r²SCAN": 3.7e-18}, "its_range_among_the_hybrids_in_decades": 0.1, "in_HSE06": {"coupling_eV_per_u½Å": 0.015, "coupling_taken_at": "C_i(+1)", "Sommerfeld_factor_at_300_K": 1.0, "coefficient_at_300_K_cm³_per_s": 2.3e-13, "cross_section_cm²": {"150 K": 1.9e-20, "450 K": 6e-20}, "its_activation_energy_near_300_K_eV": 0.04}}, "agreement_between_methods": {"the_level_lies": {"in the gap's upper half": "HSE06, DD-r²SCAN, HISS and r²SCAN"}, "the_lower_barrier_on_the_curves_is": {"the electron's": "HSE06, DD-r²SCAN, HISS and r²SCAN"}, "the_electron's_capture_is": {"not inverted": "HSE06 and r²SCAN", "inverted": "DD-r²SCAN and HISS"}, "the_hole's_capture_is": {"inverted": "HSE06, DD-r²SCAN, HISS and r²SCAN"}, "range_of_λ_among_the_hybrids_as_percent_of_its_mean": 13}, "atoms_in_HSE06": {"orbital_that_takes_the_carrier": "By Löwdin's projections at x = 0.5 and one k-point, which can make like atoms differ, it has 32% on C1 (mostly p) and 32% on C2 (mostly p), and 4% on the half of the atoms that is furthest from the defect.", "bonds_and_near_distances_that_change_most_Å_from_+1_to_0": ["C1–C2 1.308 → 1.371", "Si2–C1 1.829 → 1.777", "Si3–C2 1.829 → 1.777", "Si4–C2 1.829 → 1.777", "C1–Si1 1.829 → 1.777", "Si5–C3 1.883 → 1.852"], "columns": "atom | place at x = 0, in Å from the defect's middle | move to x = 1, in Å | moments at x = 0 and 1, in μB | Bader charges likewise", "nearest_atoms": ["C1 | 0.00 0.00 0.00 | 0.00 0.00 0.03 | 0.29 0.56 | -1.26 -1.53", "C2 | 0.00 0.00 -1.31 | 0.00 0.00 -0.03 | 0.29 0.56 | -1.26 -1.53", "Si1 | 1.17 -1.24 0.66 | 0.01 0.07 0.00 | 0.05 0.10 | 2.88 2.89", "Si2 | -1.17 1.24 0.66 | -0.01 -0.07 0.00 | 0.05 0.10 | 2.88 2.89", "Si3 | -1.17 -1.24 -1.97 | -0.01 0.07 0.00 | 0.05 0.10 | 2.88 2.89", "Si4 | 1.17 1.24 -1.97 | 0.01 -0.07 0.00 | 0.05 0.10 | 2.88 2.89", "C3 | 2.21 0.00 -2.89 | 0.04 0.00 -0.04 | 0.00 0.03 | -2.82 -2.85", "Si5 | 3.30 1.10 -3.96 | 0.01 0.00 -0.01 | 0.00 0.01 | 2.86 2.87"]}, "curves_in_HSE06": {"columns": "x | Q in u½Å | the cell's energy in eV above its own minimum, of C_i(+1) | of C_i(0). Brackets mark a point that the curve leaves out, as one charge's electrons are changing their state there or before it, and a dash one that wasn't obtained.", "points": ["-2.31 | -2.31 | 2.605 | –", "-1.71 | -1.71 | 1.405 | –", "-1.13 | -1.13 | 0.604 | –", "-0.55 | -0.55 | 0.143 | (0.805)", "0.00 | 0.00 | 0.000 | 0.454", "0.25 | 0.25 | 0.029 | 0.258", "0.50 | 0.50 | 0.115 | 0.115", "0.75 | 0.75 | 0.257 | 0.029", "1.00 | 1.00 | 0.453 | 0.000", "1.55 | 1.55 | 1.073 | 0.141", "2.13 | 2.13 | (1.535) | 0.601", "2.73 | 2.72 | – | 1.399", "3.35 | 3.35 | – | 2.597"]}, "host_crystal": {"primitive_cell_Å": ["2.1783 -2.1783 0.0000", "-2.1783 0.0000 -2.1783", "2.1783 2.1783 0.0000"], "supercell_matrix": [[-3, 0, 3], [-3, 0, -3], [-3, -6, -3]], "nearest_image_Å": 13.1, "means_over_directions_in_r²SCAN": {"optical_permittivity": 6.55, "static_permittivity": 9.86, "mean_longitudinal_optical_phonon_meV": 121}, "masses_of_one_band_and_valley_in_HSE06": {"electron": {"density_of_states": 0.32, "harmonic_mean": 0.28}, "hole": {"density_of_states": 1.7, "harmonic_mean": 0.46}}}, "notes_on_the_results": {"notes_with_values_in_HSE06_unless_they_name_another_method": ["At the other charge's structure C_i(+1) has a lower electronic state than the one whose values are given: by 0.06 eV in DD-r²SCAN (net spin 1 μB) and 0.07 eV in HISS (net spin 1 μB).", "In the search for starts C_i(0) had another spin within 0.1 eV, so its spin is undecided.", "In r²SCAN the carrier changes its orbital on the defect between the minima. The curves keep to one orbital, so barriers beyond that change are less sure."]}, "run_times": ["HSE06 relaxation and search for lower electronic states in our DFT code, 3 runs (217 atoms): 30 to 50 s each on one H100.", "HSE06 in our DFT code: both charges' relaxations, the points of both curves, and the searches for lower electronic states (217 atoms): 266 s on one H100.", "HSE06 relaxation of the perfect supercell, and band edges in the primitive cell, in our DFT code (216 atoms): 14 s on one H200.", "HSE06 electron–phonon couplings with the band edges in our DFT code (217 atoms): 106 s on one H100.", "DD-r²SCAN in our DFT code: both charges' relaxations, the points of both curves, and the searches for lower electronic states (217 atoms): 312 s on one H100.", "DD-r²SCAN relaxation of the perfect supercell, and band edges in the primitive cell, in our DFT code (216 atoms): 19 s on one H200.", "HISS in our DFT code: both charges' relaxations, the points of both curves, and the searches for lower electronic states (217 atoms): 312 s on one H100.", "HISS relaxation of the perfect supercell, and band edges in the primitive cell, in our DFT code (216 atoms): 27 s on one H200.", "r²SCAN in our DFT code: both charges' relaxations, the points of both curves, and the searches for lower electronic states (217 atoms): 1,380 s on 32 vCPUs (AMD EPYC 9755).", "r²SCAN relaxation of the perfect supercell, and band edges in the primitive cell, in our DFT code (216 atoms): 22 s on 32 vCPUs (AMD EPYC)."]}